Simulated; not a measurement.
{"what": "Modifying a surface, as before an etch: added F, on bare Au(100)", "coverage": "24 F atoms in the cell, which is 17.8 per nm², or 3/2 for each (1×1) cell of the unreconstructed face", "series": "The coverage changes, through 1, 4, 8, 12, 16, 24 and 32 in the cell.", "method": "Plane-wave PAW DFT in our DFT code, with a smooth cutoff centred on 570 eV, a Γ-centred 3×3 mesh, a dipole correction, and Gaussian smearing of 0.2 eV, extrapolated to zero. Slabs and gases were relaxed in r²SCAN+rVV10. RPBE and rev-vdW-DF2 are single points on the r²SCAN+rVV10 structures and lattice, and of those only rev-vdW-DF2 has dispersion. The cell keeps the untreated lattice, so a modified layer can be strained. Energies have no zero-point, thermal or spin–orbit terms, and none is a barrier. Each slab's energy had a search for lower electronic states, spin-polarised ones included. Each gas is the lowest of a few shapes, in each functional's own lowest spin, which needn't be the measured ground state.", "starting_surface": "Au₈₀, over 134.5 Å². The slab was cut from the bulk crystal, with 5 atomic layers. The lowest 2 are held at the bulk's places. It lacks any reconstruction that needs a larger cell or another number of atoms, which the real clean face can have.", "search": "Basin hopping with short anneals, on the learned potentials PET-MAD-XS and PET-MAD-S (1.6), which have no spin, tried 18,568 structures, with the added atoms on the surface, in its bonds and beneath it. From the lowest, 400 more were tried on another learned potential. The lowest structures on like materials, at a neighbouring coverage (after a further search) and with other added elements were also tried here, first on a learned potential. The surface's own atoms could move, but none was added or lost. A structure didn't count if a molecule had come off, if two like added atoms had bonded, if one lay among the held atoms, or if it stood over 6 Å above the starting top. DFT calculated 20 of them and relaxed 8, with PET-MAD-S choosing the optimiser's steps. DFT ranked them without spin, apart from the few that had a search for lower states. The lowest in this cell needn't be the real surface's form, nor one that it can reach.", "known_errors": "This kind's check against measurements passed for structures, and missed for energies and levels. In r²SCAN+rVV10, 25 bond lengths of adatoms on metals, Si and Ge were off by a mean 1.3% (0.03 Å), and the commonest site was right in all 30 layers, though for I on Ni(100) the lowest structure was a rebuilt one, and not the measured overlayer. It overbound H, O, Cl and I on metals by a mean 12% of the bond to the free atom (0.41 eV in 14 cases, against a mark of 8%), and by 28% in the four with a halogen. On those 14, rev-vdW-DF2 erred by 12% and RPBE by 5%. They take the lowest calculated coverage, which can be below the measured one. In r²SCAN+rVV10, eight changes of a work function, ionisation energy or electron affinity were off by a mean 38% (0.51 eV, against a mark of 25%), and 11 of 12 measured signs were right. The largest error was 87% (2.6 eV), for O on diamond, where the search found a rebuilt layer that the real surface needn't have. Against nine measured enthalpies of reactions among main-group gases, the bare electronic energies were off by a mean 2% (0.16 eV) in r²SCAN+rVV10, 8% in RPBE, 5% in rev-vdW-DF2 and 2% in HSE06. Against four of tungsten's fluorides, which also lack spin–orbit coupling, r²SCAN+rVV10 overbound by a mean 7% (0.9 eV). Removal energies haven't been checked against measurements, and aren't etch rates. They can jump by several eV between coverages, with how well the hole heals. Of about 1,600 whose remaining atoms another calculation also reached, a fifth were over 10% lower with the rest in its lowest known form. RPBE's removal energies can be far below the others'. In one test each on Si, TiN and HfO₂, relaxing the slabs in RPBE at its own volume raised them by 1, 5 and 19% (up to 0.65 eV), which closed under a fifth of that difference. A second search, twice as hard and from another seed, ended over 0.05 eV a cell above or below the first in 3 of 78 plain overlayers, and in 33 of 76 rebuilt layers. Those 33 differed by a median 3% of the mean reaction energy (0.04 eV), and four by over 10%. On the same structures and one k-point, VASP differed from our DFT code by a mean 0.7% in both 173 reaction energies (0.01 eV) and 100 removal energies (0.03 eV). Lower structures can still have been missed. A rebuilt layer's shift of levels depends on the structure that its search ended in, which all the methods share. In 76 such layers a second search moved it by a mean 22% (0.24 eV) in r²SCAN+rVV10, and by up to 2 eV, with a change of sign. It moved 78 plain overlayers' shifts by a mean 4%, and seven of those by 0.05 to 0.5 eV.", "lowest_structure_in_r²SCAN+rVV10": "Back bonds broken in the cell: 36. Added atoms that lie beneath a neighbour: 4. Atoms other than H, N, O, S and halogens that lie over 1.2 Å from the starting places that they best match: 6 Au (up to 2.2 Å; 6 lifted by over 1.5 Å, and at most 1.9).", "reaction_energies_eV (negative is downhill)": [{"reaction": "1/2 F₂(g) → F(surface)", "mean_from_the_starting_surface": {"r²SCAN+rVV10": -1.85, "RPBE": -1.36, "rev-vdW-DF2": -1.63}, "methods_on_its_sign": "they agree", "mean_from_16_to_24_in_the_cell": {"r²SCAN+rVV10": -1.7, "RPBE": -1.25, "rev-vdW-DF2": -1.5}}, {"reaction": "F(g) → F(surface)", "mean_from_the_starting_surface": {"r²SCAN+rVV10": -2.71, "RPBE": -2.34, "rev-vdW-DF2": -2.81}, "methods_on_its_sign": "they agree"}, {"reaction": "HF(g) → F(surface) + 1/2 H₂(g)", "mean_from_the_starting_surface": {"r²SCAN+rVV10": 0.96, "RPBE": 1.34, "rev-vdW-DF2": 1.08}, "methods_on_its_sign": "they agree"}], "taking_off_an_atom": {"about": "The energy to take one atom of the surface into the gas, alone or with ligands from within 5 Å. PET-MAD-S ranked up to 12 unlike atoms that have enough within that reach, mostly with only their own and the nearest others, and DFT relaxed what the easiest of those left behind. That had no further search, so each value is an upper bound on its reaction's energy in this cell. A lone atom was taken from a modified site. Bonds and moves are net changes, since a like atom can drop into the hole. Only these products were tried.", "from_this_surface": [{"leaves_as": "AuF₄(g)", "its_unpaired_electrons_in_r²SCAN+rVV10": 1, "energy_eV": {"r²SCAN+rVV10": 2.51, "RPBE": -0.11, "rev-vdW-DF2": 1.65}, "methods_on_the_sign": "they disagree, though the two with dispersion agree", "bonds_cut": {"Au–F": 2}, "net_bonds_gained_by_the_rest": {"Au–F": 3, "Au–Au": -1}, "its_ligands": "It had 4 of its 4 ligands already.", "atoms_tried": 12, "largest_move_of_the_rest_Å": 2.07}, {"leaves_as": "AuF(g)", "its_unpaired_electrons_in_r²SCAN+rVV10": 0, "energy_eV": {"r²SCAN+rVV10": 3.08, "RPBE": 1.49, "rev-vdW-DF2": 2.55}, "methods_on_the_sign": "they agree", "bonds_cut": {"Au–Au": 8, "Au–F": 1}, "net_bonds_gained_by_the_rest": {"Au–Au": 3, "Au–F": 3}, "its_ligands": "It had none of its 1 ligand, and took 1 from other atoms.", "atoms_tried": 12, "largest_move_of_the_rest_Å": 2.56}, {"leaves_as": "AuF₃(g)", "its_unpaired_electrons_in_r²SCAN+rVV10": 0, "energy_eV": {"r²SCAN+rVV10": 2.78, "RPBE": 0.55, "rev-vdW-DF2": 2.09}, "methods_on_the_sign": "they agree", "bonds_cut": {"Au–F": 5}, "net_bonds_gained_by_the_rest": {"Au–F": 3, "Au–Au": -1}, "its_ligands": "It had 3 of its 3 ligands, but by the net change it left 2 of those behind, and took 2 from other atoms.", "atoms_tried": 12, "largest_move_of_the_rest_Å": 2.28}], "from_the_starting_surface": [{"leaves_as": "Au(g)", "its_unpaired_electrons_in_r²SCAN+rVV10": 1, "energy_eV": {"r²SCAN+rVV10": 4.23, "RPBE": 2.85, "rev-vdW-DF2": 3.81}, "methods_on_the_sign": "they agree", "bonds_cut": {"Au–Au": 8}, "atoms_tried": 1, "largest_move_of_the_rest_Å": 0.12}]}, "the_modified_layer": {"about": "All in r²SCAN+rVV10, as means over each group. For the surface's own atoms, two numbers are the values before and after the modification. Bonds are judged by distance. A back bond joins two of the starting surface's atoms, other than H and terminal groups, and counts as broken once it's 25% longer or another atom has gone into it. ICOHP (more negative for a stronger covalent bond, and not a bond energy) and the bond order ICOBI come from our DFT code's own, still provisional projection, and compare only between bonds of the same elements. Bader's charges are left out where their basins are in doubt. Löwdin's depend on the projection, and show only trends.", "added_atoms": [{"atoms": "14 F, bonded to 1 Au", "height_over_those_Å": 0.45, "Bader_charge_e": -0.54, "Löwdin_charge_e": -0.5, "F–Au": {"length_Å": 1.918, "range_Å": [1.88, 1.93], "ICOHP_eV": -3.48, "ICOBI": 0.47}}, {"atoms": "6 F, bonded to 2 Au", "height_over_those_Å": 0.97, "Bader_charge_e": -0.55, "Löwdin_charge_e": -0.51, "F–Au": {"length_Å": 2.114, "range_Å": [1.93, 2.32], "ICOHP_eV": -2.08, "ICOBI": 0.27}}, {"atoms": "4 F, bonded to 1 Au, with at least one of those over 0.6 Å above it", "height_over_those_Å": -1.76, "Bader_charge_e": -0.64, "Löwdin_charge_e": -0.59, "F–Au": {"length_Å": 1.974, "ICOHP_eV": -2.82, "ICOBI": 0.35}}], "lowest_and_highest_added_atom_over_the_starting_top_Å": [0.01, 3.63], "mean_distance_to_the_nearest_like_added_atom_Å": {"F": 2.64}, "the_surface's_atoms": [{"atoms": "6 Au, bonded to 1 F of the added atoms", "rise_Å": -0.11, "Bader_charge_e": [-0.05, 0.31], "change_of_Löwdin_charge_e": 0.31, "back_bonds_an_atom": {"before": 8.0, "kept": 7.0, "broken": 1.0}, "kept_back_bonds": {"to": "Au", "length_Å": [2.89, 2.875], "ICOHP_eV": [-0.69, -0.74], "ICOBI": [0.112, 0.126]}}, {"atoms": "6 lifted Au, bonded to 4 F of the added atoms", "rise_Å": 1.87, "Bader_charge_e": [-0.05, 1.5], "change_of_Löwdin_charge_e": 1.43, "back_bonds_an_atom": {"before": 8.0, "kept": 1.7, "broken": 6.3}, "kept_back_bonds": {"to": "Au", "length_Å": [2.9, 3.204], "ICOHP_eV": [-0.83, -0.2], "ICOBI": [0.142, 0.026]}}], "broken_back_bonds_in_the_cell": 36}, "levels_eV": {"work_function_before_and_after": {"r²SCAN+rVV10": [5.12, 7.93], "RPBE": [4.85, 7.58], "rev-vdW-DF2": [5.31, 7.96]}, "its_change": {"r²SCAN+rVV10": 2.8, "RPBE": 2.73, "rev-vdW-DF2": 2.65}}, "other_structures": {"others_that_r²SCAN+rVV10_relaxed_to_within_0.01_to_0.2_eV_a_cell": 1}, "structure": {"about": "Relaxed in r²SCAN+rVV10, in Cartesian Å, and without its 48 deepest atoms.", "cell": [[11.597, 0.0, 0.0], [0.0, 11.597, 0.0], [0.0, 0.0, 28.0]], "added": ["F 1.45 5.68 13.81", "F 1.45 2.43 13.75", "F 7.25 8.75 13.71", "F 7.25 0.53 13.70", "F 0.10 7.68 12.25", "F 2.80 7.68 12.25", "F 3.38 4.81 12.08", "F 11.11 4.81 12.08", "F 11.11 1.59 12.05", "F 3.38 1.60 12.05", "F 9.18 11.11 12.03", "F 5.32 11.12 12.03", "F 5.88 2.57 12.00", "F 8.62 2.57 12.00", "F 9.18 7.97 11.97", "F 5.31 7.97 11.97", "F 0.08 10.39 11.90", "F 2.82 10.39 11.90", "F 5.88 5.27 11.76", "F 8.61 5.27 11.76", "F 7.25 10.12 10.39", "F 1.45 3.92 10.37", "F 1.45 0.72 10.28", "F 7.25 7.16 10.19"], "others": ["Au 1.45 4.84 12.12", "Au 1.45 9.05 12.11", "Au 7.25 11.15 12.09", "Au 1.45 1.55 12.07", "Au 7.25 7.91 12.01", "Au 7.25 3.92 11.91", "Au 10.24 7.15 10.10", "Au 4.26 7.15 10.10", "Au 10.18 10.08 10.08", "Au 4.32 10.08 10.08", "Au 10.07 1.39 10.06", "Au 4.43 1.39 10.06", "Au 10.14 4.27 10.05", "Au 4.36 4.27 10.05", "Au 1.45 7.04 9.97", "Au 7.25 1.46 9.94", "Au 8.69 8.68 8.18", "Au 5.81 8.68 8.18", "Au 8.66 5.80 8.17", "Au 5.83 5.80 8.17", "Au 0.03 8.72 8.17", "Au 2.87 8.72 8.17", "Au 2.87 2.85 8.16", "Au 0.03 2.85 8.16", "Au 2.88 11.58 8.15", "Au 0.02 11.58 8.15", "Au 5.80 2.95 8.11", "Au 5.79 11.54 8.11", "Au 8.71 11.54 8.11", "Au 8.70 2.95 8.11", "Au 11.56 5.73 8.08", "Au 2.94 5.73 8.08"]}, "run_times": ["r²SCAN+rVV10 relaxation of the starting surface in our DFT code, with other functionals' single points (80 atoms): 1,830 s on 16 vCPUs (AMD EPYC).", "r²SCAN+rVV10 relaxations of a gas in our DFT code, with other functionals' single points, 8 runs (1 to 5 atoms): 29 to 4,231 s each on 8 vCPUs (AMD EPYC, AMD EPYC 9755).", "relaxations with the treatment undone, on the learned potential PET-MAD-S (1.6): 30 s on 32 vCPUs (AMD EPYC 9755).", "r²SCAN+rVV10 relaxations of the surfaces that products leave behind, in our DFT code, with other functionals' single points, 3 runs (79 to 99 atoms): 999 to 12,424 s each on 32 vCPUs (AMD EPYC, AMD EPYC 9755, Intel Xeon).", "basin hopping on the learned potentials PET-MAD-XS and PET-MAD-S (1.6), 3 runs (104 atoms): 1,892 to 3,589 s each on 16 vCPUs (AMD EPYC, Intel Xeon).", "random changes to structures, with no calculation, 2 runs: 5 to 7 s each on 4 vCPUs (AMD EPYC).", "relaxations with a learned potential, and not DFT, 6 runs (104 atoms): 1 to 19 s each on one shared H100.", "r²SCAN+rVV10 relaxations of a coverage's candidates in our DFT code, with other functionals' single points (104 atoms): 3,901 s on 32 vCPUs (AMD EPYC)."]}